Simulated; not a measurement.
{"formula": "La3Zn7Ga4", "space_group": "C2/m", "property": "relaxed structure and formation energy", "method": {"name": "r²SCAN", "program": "dft", "known_error": "On alloys and other crystals with few anions or none in our tests, it missed measured formation enthalpies by 0.05 eV per atom and volumes by 1.5% on average. Its competing phases and elements may have used any of our builds. Put on one zero, their energies agreed within 0.13 meV per atom in nine of ten, but about one magnetic run in fifty ended in another state."}, "notes": ["A learned potential took the relaxation's first steps, and DFT finished it. No distortion of lower symmetry was looked for, except any that an order of spins or orbitals brings, so the crystal may be unstable against one.", "The hull is built from a list of measured and predicted phases of these elements, in the same method. Most of those were relaxed by a learned potential and then loosely by DFT, which in a few left the potential's cell as it was.", "The states at the Fermi level are averaged over about 0.1 eV.", "A label such as La1 counts that element's sites, in the structure's order.", "The formation energy is relative to double hcp La, hcp Zn and α-Ga.", "Our list of phases has no other structure of this formula, so none was compared."], "values": {"formation_energy_eV_per_atom": -0.479, "energy_above_hull_meV_per_atom": 69, "cohesive_energy_eV_per_atom": 2.87, "band_gap_eV": 0.0, "states_at_fermi_level_per_eV_per_atom": 0.27, "unenhanced_sommerfeld_coefficient_mJ_per_K2_per_mol_of_atoms": 0.63, "density_g_per_cm3": 6.97, "volume_Å3_per_atom": 19.62, "magnetic_order": "none", "dimensions_of_bonding": 3, "is_polar": false, "nearest_neighbours_Å": {"Zn–Ga": 2.56, "Zn–Zn": 2.57, "La–Zn": 3.13}, "neighbours": {"La1": "10 Zn (2 at 3.21, 4 at 3.31 and 4 at 3.59 Å), 6 Ga (2 at 3.24 and 4 at 3.26 Å) and 2 La at 3.98 Å", "La2": "10 Zn at 3.13 to 3.44 Å, 6 Ga at 3.13 to 3.48 Å and 1 La at 3.98 Å", "Zn1": "2 Ga at 2.80 Å, 6 Zn (2 at 2.88 and 4 at 2.89 Å) and 4 La at 3.44 Å [cuboctahedron]", "Zn2": "3 Ga (2 at 2.58 and 1 at 2.77 Å), 3 Zn (1 at 2.88 and 2 at 2.95 Å) and 4 La (2 at 3.13, 1 at 3.21 and 1 at 3.27 Å)", "Zn3": "4 Ga (1 at 2.56, 2 at 2.58 and 1 at 2.75 Å), 1 Zn at 2.57 Å and 5 La (2 at 3.21, 2 at 3.31 and 1 at 3.44 Å)", "Zn4": "5 Zn (1 at 2.57, 2 at 2.89 and 2 at 2.95 Å), 3 Ga (1 at 2.59 and 2 at 2.92 Å) and 4 La (1 at 3.21, 1 at 3.24 and 2 at 3.59 Å)", "Ga1": "6 Zn at 2.58 to 2.92 Å and 4 La (2 at 3.13, 1 at 3.24 and 1 at 3.36 Å)", "Ga2": "5 Zn at 2.56 to 2.77 Å and 5 La (2 at 3.19, 2 at 3.26 and 1 at 3.48 Å)"}, "shortest_distances_of_other_pairs_Å": {"Ga–Ga": 3.64}, "lowest_mixture_of_other_formulas": [{"formula": "LaZn3Ga", "space_group": "I4mm", "share_of_atoms": 0.536, "formation_energy_eV_per_atom": -0.495, "structure_is_from": "Alexandria"}, {"formula": "La2Zn5Ga3", "space_group": "Ibam", "share_of_atoms": 0.357, "formation_energy_eV_per_atom": -0.543, "structure_is_from": "Alexandria"}, {"formula": "LaGa2", "space_group": "P6/mmm", "share_of_atoms": 0.107, "formation_energy_eV_per_atom": -0.819, "structure_is_from": "the Materials Project"}], "energy_above_that_mixture_meV_per_atom": 69}, "structure": {"cell": {"a": 16.203, "b": 4.426, "c": 9.37, "beta": 125.18}, "sites": [["La", "2a", 0, 0, 0], ["La", "4i", 0.3009, 0, 0.299], ["Zn", "2c", 0, 0, 0.5], ["Zn", "4i", 0.1466, 0, 0.8727], ["Zn", "4i", 0.3429, 0, 0.7026], ["Zn", "4i", 0.4998, 0, 0.3019], ["Ga", "4i", 0.143, 0, 0.4225], ["Ga", "4i", 0.3455, 0, 0.978]], "relaxed_in": "r²SCAN", "before_relaxation": {"source": "a calculated one from the Alexandria database", "space_group": "C2/m", "cell": {"a": 16.296, "b": 4.484, "c": 9.352, "beta": 124.88}, "sites": [["La", "2a", 0, 0, 0], ["La", "4i", 0.2994, 0, 0.2985], ["Zn", "2c", 0, 0, 0.5], ["Zn", "4i", 0.1463, 0, 0.8708], ["Zn", "4i", 0.3439, 0, 0.7039], ["Zn", "4i", 0.4994, 0, 0.3072], ["Ga", "4i", 0.1442, 0, 0.4244], ["Ga", "4i", 0.3451, 0, 0.9784]]}}, "notes_on_the_results": {"notes": ["No lower state came from starting with parallel or opposed spins."]}, "run_times": {"relaxation_and_ground_state": ["The learned potential PET-MAD, first guess at the structure, which DFT may not use (14 atoms): 17 s on 4 vCPUs (AMD EPYC).", "r²SCAN single point, 4 runs (14 atoms): from 12 s (144 k-points, light settings) to 20 s (40 k-points, spin-polarised) on 4 vCPUs (AMD EPYC), summing to 64 s.", "r²SCAN single point, 11 runs: from 5 s (14 atoms, 160 k-points, light settings) to 21 s (28 atoms, 72 k-points, spin-polarised, light settings) on 16 vCPUs (AMD EPYC), summing to 2.4 min.", "r²SCAN relaxation (14 atoms, 135 k-points, 6 steps): 16 s on 16 vCPUs (AMD EPYC).", "r²SCAN single point with band energies (14 atoms, 189 k-points, bands at 214 k-points): 27 s on 16 vCPUs (AMD EPYC).", "Together these used 56 vCPU-minutes."]}}